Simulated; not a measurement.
{"formula": "ScVO4", "space_group": "I4_1/a", "property": "point defect", "of": {"defect": "N on O's site"}, "method": {"name": "HSE06 supercell at one k-point, with the atoms held where r²SCAN left them after a search in PBEsol, and corrected for its size", "program": "VASP 6.6.1, with our DFT code for the band gap and the permittivities, and pydefect 0.10.1 for the correction", "known_error": "Only two deep acceptors' levels were checked, which were 0.06 and 0.13 eV deeper than measured."}, "notes": ["Charges from +3 to −1 were calculated, in a supercell of 96 atoms whose images lie 9.7 Å apart. There, at one mean-value k-point, away from Γ, VASP relaxed 14 defect structures with PBEsol, and then, with r²SCAN, the best at each charge that the defect held. A relaxation stops, often at its first step in the second functional, once it is predicted to gain under 4 meV more in the first or 8 meV in the second, and that gain is counted. One that runs out of steps may have up to 50 meV left. The size correction (after Kumagai and Oba) uses a static permittivity of 16 to 25 by axis.", "VASP then ran HSE06 on six of the defect's structures and on the perfect cell, with the atoms held. Those are the states that were stable in r²SCAN or might become so, and the hybrid hasn't tested any other charge. The valence-band top is the perfect cell's highest level, moved by r²SCAN's step from its k-point to the true top, and the gap of 4.0 eV is HSE06's by our DFT code.", "In such a compound of V, HSE06's gap may be too wide as well as too narrow, and the levels' depths err with it.", "The remaining notes are on the crystal's structure and ground state.", "In our tests on thirteen oxides of pentavalent V, the gap in r²SCAN was from 13% narrower than the measured one to 30% wider, and more often wider."], "caution": "Some of these results are doubtful; see the notes after them.", "values": {"host_band_gap_eV": 3.98, "stable_charges": [3, 1, -1], "further_charges_may_be_stable": true, "transition_levels": [{"charges": "+3/+1", "above_valence_band_eV": 1.91, "below_conduction_band_eV": 2.07}, {"charges": "+1/-1", "above_valence_band_eV": 2.06, "below_conduction_band_eV": 1.92}]}, "structure": {"origin_choice": 2, "cell": {"a": 4.851, "c": 10.621}, "sites": [["Sc", "4a", 0, 0.25, 0.125], ["V", "4b", 0, 0.25, 0.625], ["O", "16f", 0.1617, 0.0111, 0.2928]], "relaxed_in": "r²SCAN", "starting_structure": "a calculated one from the Open Quantum Materials Database"}, "ground_state": {"method": "r²SCAN", "program": "our DFT code", "energy_above_hull_meV_per_atom": 24, "magnetic_order": "none"}, "notes_on_the_results": {"notes": ["As the Fermi level rises through the gap, the defect's charge goes from +3 to +1, then −1. (+3/+1) lies 1.91 eV above the valence-band top and 2.07 eV below the conduction-band bottom. It takes more than one electron at once (negative U), and there the charge +2 lies 0.27 eV higher. (+1/−1) lies 2.06 eV above the valence-band top and 1.92 eV below the conduction-band bottom. It takes more than one electron at once (negative U), and there the charge 0 lies 0.21 eV higher.", "Counting from the valence-band top, the study from r²SCAN's energies, in the same gap, has (+3/+1) at 1.72 eV; (+1/−1) at 1.90 eV.", "At a charge of −1, it has 1 V at 1.69 Å and 2 Sc at 2.20 to 2.23 Å, where O had 1 V at 1.73 Å and 2 Sc at 2.19 to 2.27 Å. At a charge of +1, it has 1 O at 1.41 Å, 1 V at 1.87 Å and 2 Sc at 2.26 to 2.30 Å, where O had 1 V at 1.73 Å and 2 Sc at 2.19 to 2.27 Å, and lies 0.3 Å off the site, and one O atom has moved 1.0 Å towards the defect's site. At a charge of +3, it has 2 O at 1.40 Å, where O had 1 V at 1.73 Å and 2 Sc at 2.19 to 2.27 Å (of which 2 Sc are now 2.59 to 3.25 Å away and 1 V is now 1.94 Å away), and lies 1.1 Å off the site.", "At a charge of −1, HSE06 leaves a force of 0.9 eV/Å, net of any in the perfect cell, on an atom, so that state might gain up to some tenths of an eV by relaxing.", "No charge more positive than +3 was calculated, though it may reach one, so a level may be missing. Only the nearest neighbours are listed, so longer bonds may be left out.", "The remaining notes are on the crystal's structure and ground state.", "The crystal lies 24 meV per atom above another structure of this formula, a measured one (COD 4501809) in space group I4_1/amd."]}, "run_times": {"this_property": ["Our DFT code, r²SCAN single point (12 atoms, 75 k-points): 4 s on 4 vCPUs (AMD EPYC).", "Our DFT code, HSE06 single point with band energies (12 atoms, 75 k-points, bands at 1 k-point): 24 s on 16 vCPUs (AMD EPYC).", "Our DFT code, r²SCAN single point with band energies (12 atoms, 147 k-points, bands at 4 k-points): 6 s on 4 vCPUs (AMD EPYC).", "Our DFT code, r²SCAN DFPT Γ-point phonons, permittivity and Born charges with their ground state (12 atoms, 128 k-points, further k-points of its own for the field's response): 15 s on 16 vCPUs (AMD EPYC).", "pydefect, finite-size charge corrections, 24 runs: 2 to 4 s each on 4 vCPUs, summing to 70 s.", "Its runs, timed or not, include those on the perfect crystal, and the semilocal search for the defect's structures."]}}